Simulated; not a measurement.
{"formula": "Mg4AuIn2", "space_group": "I4/mmm", "property": "electron–phonon coupling and superconductivity", "method": {"name": "Harmonic phonons and their coupling to the electrons by linear response in PBEsol, with spin–orbit coupling, and then the isotropic Eliashberg equations, with an assumed μ* of 0.13, the conventional value (arXiv:cond-mat/9604124), which we take at the phonons' root mean square energy", "program": "dft", "known_error": "In our tests on 11 heavy superconductors it gave 0.4 to 3.4 times the measured transition temperatures, and typically 0.8 times."}, "notes": ["The mesh of phonons stands for a supercell 12 Å wide. The electrons' smearing of 0.4 eV, with which the phonons were calculated, can hide a weak charge-density wave. For the sums over the Fermi surface, the phonons and their coupling were interpolated onto a much denser mesh.", "A transition temperature of zero means that none was found down to 0.1 K.", "It's in PBEsol since we don't run r²SCAN's linear response with spin–orbit coupling."], "caution": "Some of these results are doubtful; see the notes after them.", "values": {"electron_phonon_coupling_lambda": 0.35, "lambda_by_the_element_that_moves": {"Mg": 0.14, "Au": 0.07, "In": 0.14}, "three_lowest_branches_share_of_lambda_percent": 26, "most_strongly_coupled_share_of_the_zone_that_gives_half_of_lambda_percent": 45, "superconducting_temperature_K": 0.0, "superconducting_temperature_at_other_mu_star_K": {"0.10": 0.2, "0.16": 0}, "superconducting_temperature_anisotropic_K": 0.0, "sommerfeld_coefficient_with_phonon_enhancement_mJ_per_K2_per_mol_of_formula_units": 7.4, "states_of_both_spins_at_fermi_level_per_eV_per_atom": 0.33, "plasma_energy_eV": 6.6, "root_mean_square_fermi_speed_1e6_m_per_s": 1.06, "coupling_weighted_logarithmic_mean_phonon_energy_meV": 11, "coupling_weighted_root_mean_square_phonon_energy_meV": 16, "lambda_times_mean_square_phonon_energy_meV2": 88, "phonon_energy_below_which_half_of_lambda_lies_meV": 10, "highest_phonon_energy_meV": 35}, "structure": {"cell": {"a": 4.58, "c": 14.794}, "sites": [["Mg", "8g", 0, 0.5, 0.1034], ["Au", "2a", 0, 0, 0], ["In", "4e", 0, 0, 0.2524]], "relaxed_in": "r²SCAN", "starting_structure": "a calculated one from the Alexandria database"}, "ground_state": {"method": "r²SCAN", "program": "dft", "energy_above_hull_meV_per_atom": 9, "magnetic_order": "none"}, "notes_on_the_results": {"notes": ["The values aren't for the structure given, but for the one to which it relaxes again in PBEsol without spin–orbit coupling, where its volume is 0.8% smaller.", "With an eighth of the points on the mesh for the Fermi surface, λ comes out within 1%. The full mesh's density of states is within 3% of the converged one. The phonons' own mesh wasn't refined. The phonons were calculated directly at none of the wavevectors that would double the primitive cell, so an instability there could be missed."]}, "run_times": {"this_property": ["PBEsol single point, 2 runs (7 atoms): 6 s (75 k-points) and 10 s (576 k-points) on 4 vCPUs (Intel Xeon).", "PBEsol relaxation, 2 runs (7 atoms): 19 s (243 k-points, 8 steps) and 22 s (576 k-points, 7 steps) on 4 vCPUs (Intel Xeon).", "PBEsol+SOC DFPT electron–phonon coupling with its ground state, Boltzmann resistivity and Eliashberg equations (7 atoms, 243 k-points, 9-point q-mesh, 4,608-point fine k- and q-mesh): 66 min on 60 vCPUs (Intel Xeon).", "Together these used 66 vCPU-hours."]}}